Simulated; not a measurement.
{"formula": "Y2Au4Zn3", "space_group": "Cmce", "property": "orbital make-up of the electronic states", "method": {"name": "r²SCAN, with Löwdin's projections of the states", "program": "our DFT code", "known_error": "In our tests on 61 crystals, our DFT code and VASP agreed within 0.05 eV on a centre and 1 point on a share nine times in ten, but another choice of orbitals often changes a share by 10 to 60% of itself, and typically moves a centre by 0.1 eV, or by 0.3 for an early metal's d and 0.7 for a metal's p."}, "notes": ["Our DFT code projects the states on free atoms' orbitals, made orthogonal by Löwdin's method, and our own script averages over energy, so counts and shares are approximate.", "A shell's centre is the mean energy of the middle 80% of its filled states, over all its element's atoms, and its marks are the means around their 10% and 90% points. Its count includes its share of the bonds, so a formally empty shell has one too.", "In our tests against measurement (in arXiv:1505.05245 and arXiv:2007.11150), r²SCAN put the d states of Zn and Cd 1.6 to 3.2 eV too high.", "Energies are from the Fermi level, and states are counted down to −12 eV, or −17 for Y 4d and Zn 3d. A shell may have gaps between its marks, so its centre is a mean and needn't be a level. Weight in a distant band can pull a mark far out, and the centre too.", "Densities of states are of both spins, and are converged to about 5%, except beside narrow peaks and in dips. Those at the Fermi level are averaged over about 0.1 eV, so beside a steep edge they take in its tail.", "The d shell of Y is wide enough to take in part of the neighbours' states, so its weight in the filled states and at the Fermi level can be too high.", "These states are calculated without spin–orbit coupling, which would split Au 5d."], "caution": "Some of these results are doubtful; see the notes after them.", "structure": {"cell": {"a": 5.614, "b": 15.261, "c": 7.986}, "sites": [["Y", "8f", 0, 0.1131, 0.4129], ["Au", "8e", 0.25, 0.4489, 0.25], ["Au", "8f", 0, 0.1846, 0.0301], ["Zn", "4a", 0, 0, 0], ["Zn", "8e", 0.25, 0.2762, 0.25]], "relaxed_in": "r²SCAN", "starting_structure": "a calculated one from the Alexandria database"}, "values": {"filled_shells": {"Y 4d": {"electrons_per_atom": 2.3, "centre_eV": -2.68, "lower_mark_eV": -6.6, "upper_mark_eV": -0.2}, "Au 5d": {"electrons_per_atom": 9.7, "centre_eV": -5.05, "lower_mark_eV": -6.6, "upper_mark_eV": -3.9}, "Zn 3d": {"electrons_per_atom": 10.0, "centre_eV": -7.59, "lower_mark_eV": -7.9, "upper_mark_eV": -6.6}}, "states_at_the_fermi_level_per_eV_per_atom": 0.46, "mean_states_per_eV_per_atom_in_ranges_from_the_fermi_level": {"−1.5 to 0 eV": 0.4, "−0.3 to 0 eV": 0.49, "0 to 0.3 eV": 0.43, "0 to 1.5 eV": 0.49}, "shares_at_the_fermi_level_percent": {"Y 4d": 49, "Au 5d": 7, "Zn 3d": 1, "the rest": 43}, "states_at_the_fermi_level_per_eV_per_atom_of_its_element": {"Y 4d": 1.02, "Au 5d": 0.075, "Zn 3d": 0.01}}, "ground_state": {"method": "r²SCAN", "program": "our DFT code", "energy_above_hull_meV_per_atom": 34, "magnetic_order": "none"}, "notes_on_the_results": {"notes": ["Within 1.5 eV of the Fermi level the density of states, per eV and atom and averaged over about 0.1 eV, is highest (0.64) at +1.30 eV. Within 1.5 eV of the Fermi level it is lowest (0.28) at +0.40 eV.", "The rest of the states lies in shells that aren't named, such as most elements' outer s, or in no orbital, as between the atoms. At the Fermi level it is so large that the named shells are a poor description. Most metals' empty p shells aren't projected on, so their neighbours' counts and shares take in part of that weight."]}, "run_times": {"this_property": ["Our DFT code, r²SCAN single point with density of states (18 atoms, 245 k-points, 1,521-point k-mesh for the density of states): 2.2 min on 16 vCPUs (Intel Xeon)."]}}